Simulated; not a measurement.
{"formula": "BiCuO3", "space_group": "P2_1/c", "property": "phonon spectrum", "method": {"name": "harmonic phonons by finite displacements in r²SCAN", "program": "The DFT code for the forces and phonopy 4.13 for the interpolation, with our own scripts for the force constants and sums", "known_error": "In our tests of r²SCAN on insulators without moments, the highest optical frequency at Γ, without any longitudinal shift, was typically 1.3% from the measured one (91 crystals) and the entropy at 298 K 1.2% (62), with nine in ten within about 6 and 4%, but one soft polar mode was 30% too low."}, "notes": ["The force constants are from frozen waves at 8 distinct wavevectors, on a superlattice that is at least 10 Å across.", "The LO–TO splitting is from Born charges and ε∞ found by perturbation theory with r²SCAN.", "The optical frequencies at Γ are without the shift of the longitudinal modes.", "The sums over the modes are given whether or not the crystal survives to each temperature, and leave out anharmonicity and thermal expansion.", "An instability between the calculated wavevectors could be missed, as could a weak one to a uniform strain.", "The Debye temperature is that of a Debye spectrum with the same mean frequency, and can lie far from the usual one, which rests on the sound waves.", "The dispersion's lines are in the reciprocal axes of the conventional cell, and run from Γ up to the wave that doubles the primitive cell. A point with * is interpolated, which is least sure for the lowest branches, and can make a real mode imaginary. At ζ = 0 the longitudinal modes have their shift for that direction.", "Wavevectors q are in the reciprocal axes of the conventional cell.", "The vibrations are calculated without spin–orbit coupling, which can shift them with such heavy atoms.", "The remaining notes are on the crystal's structure and ground state.", "r²SCAN binds monovalent Cu in oxides too weakly against divalent Cu and the metal, by about 0.1 eV for each Cu atom in our test against measurement. So it makes Cu₂O unstable against CuO and Cu, though the real one is stable.", "r²SCAN puts Cu's and Ag's filled d levels too high, so such a compound's gap is typically 0.8 to 1.5 eV too narrow, and can close."], "values": {"has_imaginary_modes": false, "highest_frequency_cm-1": 676, "optical_frequencies_at_gamma_cm-1": [42, 45, 70, 77, 88, 91, 97, 108, 113, 128, 129, 140, 142, 156, 167, 187, 190, 194, 197, 208, 211, 221, 222, 244, 246, 299, 303, 310, 331, 346, 348, 369, 372, 382, 419, 426, 429, 480, 487, 488, 492, 499, 504, 508, 548, 550, 560, 562, 562, 593, 594, 596, 608, 618, 623, 642, 644], "highest_longitudinal_frequency_at_gamma_cm-1": 661, "frequencies_at_zone_boundary_cm-1": {"q = (0, 0, 1/2)": [31, 31, 37, 37, 61, 61, 77, 77, 94, 94, 115, 115, 138, 138, 146, 146, 164, 164, 188, 188, 194, 194, 213, 213, 221, 221, 250, 250, 306, 306, 328, 328, 351, 351, 358, 358, 414, 414, 429, 429, 481, 481, 491, 491, 497, 497, 532, 532, 557, 557, 574, 574, 594, 594, 602, 602, 621, 621, 642, 642], "q = (1/2, 0, 0)": [38, 47, 49, 63, 63, 63, 64, 70, 80, 106, 113, 120, 132, 132, 142, 142, 166, 167, 179, 186, 193, 199, 208, 218, 220, 232, 265, 267, 290, 296, 310, 324, 350, 355, 363, 381, 386, 393, 408, 414, 481, 481, 497, 497, 506, 510, 515, 537, 551, 555, 564, 568, 597, 605, 606, 607, 611, 635, 649, 676], "q = (1/2, 0, 1/2)": [43, 43, 52, 52, 63, 63, 67, 67, 95, 95, 115, 115, 134, 134, 143, 143, 166, 166, 184, 184, 193, 193, 214, 214, 231, 231, 261, 261, 303, 303, 311, 311, 358, 358, 372, 372, 387, 387, 406, 406, 481, 481, 493, 493, 510, 510, 531, 531, 553, 553, 570, 570, 593, 593, 606, 606, 625, 625, 664, 664], "q = (1/2, 1/2, 0)": [48, 48, 63, 63, 74, 74, 82, 82, 94, 94, 113, 113, 126, 126, 151, 151, 156, 156, 170, 170, 198, 198, 206, 206, 218, 218, 243, 243, 274, 274, 313, 313, 346, 346, 376, 376, 408, 408, 431, 431, 491, 491, 493, 493, 499, 499, 539, 539, 562, 562, 568, 568, 589, 589, 602, 602, 630, 630, 668, 668], "q = (1/2, 1/2, 1/2)": [48, 48, 64, 64, 75, 75, 83, 83, 88, 88, 112, 112, 125, 125, 151, 151, 160, 160, 173, 173, 197, 197, 215, 215, 217, 217, 244, 244, 270, 270, 318, 318, 342, 342, 376, 376, 414, 414, 425, 425, 493, 493, 494, 494, 497, 497, 538, 538, 561, 561, 563, 563, 588, 588, 606, 606, 638, 638, 663, 663], "q = (0, 1/2, 0)": [53, 53, 64, 64, 78, 78, 83, 83, 92, 92, 105, 105, 131, 131, 140, 140, 145, 145, 169, 169, 182, 182, 188, 188, 239, 239, 253, 253, 287, 287, 307, 307, 364, 364, 379, 379, 393, 393, 426, 426, 487, 487, 495, 495, 516, 516, 524, 524, 569, 569, 580, 580, 601, 601, 608, 608, 628, 628, 642, 642], "q = (0, 1/2, 1/2)": [56, 56, 61, 61, 80, 80, 81, 81, 96, 96, 101, 101, 129, 129, 135, 135, 146, 146, 172, 172, 186, 186, 195, 195, 240, 240, 253, 253, 284, 284, 304, 304, 372, 372, 374, 374, 391, 391, 425, 425, 488, 488, 494, 494, 520, 520, 523, 523, 567, 567, 575, 575, 606, 606, 614, 614, 616, 616, 644, 644]}, "dispersion_cm-1": {"(ζ, 0, 0)": {"ζ = 0": [0, 0, 0, 45, 50, 70, 77, 88, 91, 97, 113, 128, 128, 129, 140, 142, 159, 167, 187, 190, 197, 206, 211, 217, 221, 222, 244, 255, 299, 303, 310, 346, 348, 356, 369, 372, 382, 419, 426, 429, 480, 487, 488, 492, 500, 504, 508, 548, 551, 560, 562, 562, 594, 596, 605, 608, 618, 642, 644, 659], "ζ = 1/4*": [25, 30, 44, 53, 56, 60, 73, 80, 92, 94, 114, 124, 129, 131, 142, 144, 162, 167, 179, 192, 195, 200, 213, 214, 219, 233, 253, 259, 298, 299, 310, 336, 349, 358, 363, 375, 384, 406, 417, 419, 481, 481, 489, 497, 503, 505, 527, 537, 547, 557, 564, 566, 597, 600, 606, 607, 615, 636, 647, 670], "ζ = 1/2": [38, 47, 49, 63, 63, 63, 64, 70, 80, 106, 113, 120, 132, 132, 142, 142, 166, 167, 179, 186, 193, 199, 208, 218, 220, 232, 265, 267, 290, 296, 310, 324, 350, 355, 363, 381, 386, 393, 408, 414, 481, 481, 497, 497, 506, 510, 515, 537, 551, 555, 564, 568, 597, 605, 606, 607, 611, 635, 649, 676]}, "(0, ζ, 0)": {"ζ = 0": [0, 0, 0, 42, 45, 71, 77, 88, 91, 97, 108, 113, 129, 129, 140, 142, 156, 178, 187, 191, 194, 197, 208, 215, 221, 222, 246, 263, 299, 303, 310, 331, 346, 348, 369, 372, 382, 426, 429, 446, 480, 488, 492, 499, 499, 504, 508, 548, 550, 560, 562, 563, 593, 596, 608, 615, 623, 639, 642, 644], "ζ = 1/4*": [29, 34, 48, 56, 58, 69, 78, 88, 91, 102, 106, 114, 127, 131, 133, 141, 151, 161, 180, 183, 185, 190, 203, 205, 223, 230, 250, 264, 291, 296, 308, 323, 343, 359, 375, 377, 392, 408, 421, 439, 481, 493, 495, 496, 505, 513, 519, 528, 563, 567, 569, 572, 597, 598, 610, 612, 621, 635, 643, 643], "ζ = 1/2": [53, 53, 64, 64, 78, 78, 83, 83, 92, 92, 105, 105, 131, 131, 140, 140, 145, 145, 169, 169, 182, 182, 188, 188, 239, 239, 253, 253, 287, 287, 307, 307, 364, 364, 379, 379, 393, 393, 426, 426, 487, 487, 495, 495, 516, 516, 524, 524, 569, 569, 580, 580, 601, 601, 608, 608, 628, 628, 642, 642]}, "(0, 0, ζ)": {"ζ = 0": [0, 0, 0, 45, 46, 70, 77, 88, 91, 97, 113, 128, 129, 140, 142, 148, 157, 167, 187, 190, 194, 197, 211, 215, 221, 222, 244, 261, 299, 303, 310, 336, 346, 348, 369, 372, 411, 419, 426, 429, 480, 487, 488, 492, 500, 504, 508, 548, 551, 562, 562, 576, 594, 596, 597, 608, 618, 625, 642, 644], "ζ = 1/4*": [19, 19, 33, 43, 43, 70, 77, 84, 91, 96, 113, 120, 135, 140, 143, 147, 159, 166, 187, 189, 194, 195, 212, 213, 221, 221, 245, 257, 302, 307, 314, 340, 341, 351, 365, 366, 412, 416, 428, 429, 480, 484, 489, 494, 497, 499, 518, 545, 551, 561, 566, 577, 594, 595, 598, 606, 619, 624, 642, 643], "ζ = 1/2": [31, 31, 37, 37, 61, 61, 77, 77, 94, 94, 115, 115, 138, 138, 146, 146, 164, 164, 188, 188, 194, 194, 213, 213, 221, 221, 250, 250, 306, 306, 328, 328, 351, 351, 358, 358, 414, 414, 429, 429, 481, 481, 491, 491, 497, 497, 532, 532, 557, 557, 574, 574, 594, 594, 602, 602, 621, 621, 642, 642]}}, "density_of_states": {"bin_width_cm-1": 40, "percent_of_modes": [2, 10, 8, 9, 9, 6, 4, 5, 4, 5, 5, 0, 10, 5, 8, 7, 3]}, "mean_frequency_cm-1": 324, "mean_frequency_by_element_cm-1": {"Bi": 102, "Cu": 277, "O": 414}, "debye_temperature_of_the_mean_frequency_K": 622, "widest_gap_cm-1": 34, "branch_groups": [{"branches": 40, "range_cm-1": [0, 446], "kinetic_energy_percent": {"O": 46, "Bi": 30, "Cu": 24}}, {"branches": 12, "range_cm-1": [480, 580], "kinetic_energy_percent": {"O": 96}}, {"branches": 8, "range_cm-1": [587, 676], "kinetic_energy_percent": {"O": 75, "Cu": 25}}], "zero_point_energy_meV_per_atom": 60.3, "vibrational_free_energy_meV_per_atom": {"50 K": 60, "100 K": 57, "200 K": 45, "298 K": 25, "600 K": -74, "1000 K": -261}, "vibrational_entropy_J_per_K_mol_atoms": {"50 K": 2.7, "100 K": 7.4, "200 K": 16.1, "298 K": 23.3, "600 K": 38.6, "1000 K": 50.8}, "isochoric_heat_capacity_J_per_K_mol_atoms": {"50 K": 4.6, "100 K": 9.3, "200 K": 16.0, "298 K": 19.7, "600 K": 23.4, "1000 K": 24.3}, "isochoric_specific_heat_at_298_K_J_per_g_K": 0.307, "mean_on_site_force_constant_N_per_m": {"Bi": 189, "Cu": 416, "O": 186}, "rms_displacement_along_one_axis_at_298_K_Å": {"Bi": 0.091, "Cu": 0.087, "O": 0.101}, "rms_displacement_along_one_axis_at_0_K_Å": {"Bi": 0.033, "Cu": 0.039, "O": 0.059}, "rms_displacement_by_axis_at_298_K_Å": {"Bi": {"a": 0.091, "b": 0.091, "c": 0.091}, "Cu": {"a": 0.085, "b": 0.078, "c": 0.1}, "O": {"a": 0.094, "b": 0.094, "c": 0.117}}}, "structure": {"cell": {"a": 6.243, "b": 5.168, "c": 8.63, "beta": 102.12}, "sites": [["Bi", "4e", 0.1897, 0.2059, 0.1538], ["Cu", "4e", 0.4043, 0.7162, 0.0534], ["O", "4e", 0.13, 0.6886, 0.5639], ["O", "4e", 0.3147, 0.0999, 0.4556], ["O", "4e", 0.4975, 0.0002, 0.8292]], "relaxed_in": "r²SCAN", "starting_structure": "a calculated one from the Alexandria database"}, "ground_state": {"method": "r²SCAN", "program": "dft", "energy_above_hull_meV_per_atom": 52, "magnetic_order": "none"}, "notes_on_the_results": {"notes": ["The zone's boundary is listed only where a wave doubles the cell. The softest mode there has 67% of its kinetic energy on Bi, 20% on Cu and 13% on O."]}, "run_times": {"this_property": ["r²SCAN single point, 139 runs: from 16 s (20 atoms, 192 k-points) to 7.2 min (40 atoms, 96 k-points) on 16 vCPUs, summing to 3.8 h.", "r²SCAN DFPT permittivity and Born charges with their ground state (20 atoms, 80 k-points, further k-points of its own for the field's response): 27 s on 16 vCPUs (AMD EPYC).", "phonopy, phonon spectrum and thermal properties from given force constants (20 atoms): 12 s on 4 vCPUs (Intel Xeon).", "phonopy, phonon density of states from given force constants (20 atoms): 5 s on 4 vCPUs (Intel Xeon).", "phonopy, phonon dispersion from given force constants (20 atoms): 2 s on 4 vCPUs (Intel Xeon).", "Together these used 61 vCPU-hours."]}}